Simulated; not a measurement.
{"formula": "Sr2CdWO6", "space_group": "I4/m", "property": "large polarons", "method": {"name": "r²SCAN, by Fröhlich's model and Feynman's solution of it, from the band masses, the Born charges and the vibrations at Γ", "program": "dft", "known_error": "In our tests on six simple semiconductors and halides, the electrons' coupling lay within 20% of the value that follows from measurements in five (listed by Devreese, arXiv:cond-mat/0004497) and was half of it in CuCl (whose measured phonon we took from memory), and holes, edges of d or f bands and compounds of Pb, Bi or Po weren't tested."}, "notes": ["Spin–orbit coupling is left out. Where an edge is made of the levels of W, other than s levels, it can change that carrier's mass severalfold, and the other values change with the mass.", "Masses are in electron masses, at the polar phonons' energy from each band edge, and α is the Fröhlich coupling. The model leaves out short-range forces, which can trap a carrier whatever its α.", "Here k is in the reciprocal vectors of the cell that is given.", "The remaining notes are on the crystal's structure and ground state.", "A real form can lie above another if it is made at high pressure or temperature. DFT can also misrank two forms, as r²SCAN puts rutile above anatase, and hcp Co above bcc.", "In a wide-gap oxide of Ti, V, Nb, Ta, Mo or W, the gap in r²SCAN is typically 0 to 15% below the measured edge of absorption, by our tests."], "caution": "Some of these results are doubtful; see the notes after them.", "structure": {"cell": {"a": 5.724, "c": 8.325}, "sites": [["Sr", "4d", 0, 0.5, 0.25], ["Cd", "2a", 0, 0, 0], ["W", "2b", 0, 0, 0.5], ["O", "4e", 0, 0, 0.2691], ["O", "8h", 0.2082, 0.3356, 0]], "relaxed_in": "r²SCAN", "starting_structure": "a calculated one from the Materials Project"}, "values": {"electron_frohlich_coupling": null, "electron_polaron_binding_meV": null, "electron_polaron_mass_m_e": null, "hole_frohlich_coupling": null, "hole_polaron_binding_meV": null, "hole_polaron_mass_m_e": null, "mean_longitudinal_polar_phonon_meV": null}, "ground_state": {"method": "r²SCAN", "program": "dft", "energy_above_hull_meV_per_atom": 17, "magnetic_order": "none"}, "notes_on_the_results": {"notes": ["A vibration at Γ is imaginary, at 85i cm⁻¹, so the crystal would distort. That vibration's kinetic energy is 83% O and 17% Sr.", "ε∞ is 4.32. What follows is for the undistorted crystal, and leaves out any vibration that stays imaginary with the long wave's own field. By the others, 1/ε∞ − 1/ε₀, as a mean over directions, is 0.196. The longitudinal polar modes that screen most lie between 24 and 93 meV. One mean stands for them only roughly. Of all this, only ε∞ counts as a value.", "Electrons, at the zone-boundary point k = (0.5, 0.5, 0): the conductivity mass is 3.0, and α uses ⟨√m⟩² = 3.2. Summed over the polar modes, α is 5.47, and with a mean phonon of 60 meV the length √(ħ/2mω) is 4.5 Å. The polaron is bound by 356 meV, and its mass is 17. With the band's anisotropy, the coupling is taken to add to the polaron's mass as α = 5.66 would in a round band. The polaron's mass is unsure, since at so strong a coupling it rises steeply with any error in α, and the carrier may trap itself. Another valley at a point near k = (0.5, 0, 0.5), 0.11 eV further from the gap, is left out. None of these numbers for the electrons counts as a value, since the crystal would distort.", "Holes, at the zone-boundary point k = (0.5, 0.5, 0): the conductivity mass is 4.1, and α uses ⟨√m⟩² = 6.0. Summed over the polar modes, α is 7.26, and with a mean phonon of 62 meV the length √(ħ/2mω) is 3.2 Å. The polaron is bound by 524 meV, and its mass is 860. With the band's anisotropy, the coupling is taken to add to the polaron's mass as α = 11.31 would in a round band. By direction and band, the masses run from about 2.3 to 180 or more, so one mass stands for them only roughly. The polaron's binding and mass are unsure, since so strongly coupled a carrier may well trap itself and hop, which a large polaron's model doesn't describe. Another valley at the zone-boundary point k = (0.5, 0, 0.5), 0.09 eV further from the gap, is left out. None of these numbers for the holes counts as a value, since the crystal would distort.", "The remaining notes are on the crystal's structure and ground state.", "The crystal lies 17 meV per atom above another structure of this formula, one from the Materials Project in space group P2_1/c."]}, "run_times": {"this_property": ["r²SCAN DFPT Γ-point phonons, permittivity and Born charges with their ground state (10 atoms, 4×4×4 k-mesh, further k-points of its own for the field's response): 94 s on 4 vCPUs (Intel Xeon Platinum 8375C).", "r²SCAN single point with band energies, 7 runs (10 atoms, 4×4×4 k-mesh): from 5 s (bands at 15 k-points) to 11 s (bands at 91 k-points) on 4 vCPUs (Intel Xeon), summing to 48 s.", "Together these used 9.5 vCPU-minutes."]}}